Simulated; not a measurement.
{"formula": "Mn3IrTe8", "space_group": "R-3m", "property": "band gap", "method": {"name": "HSE06, without phonons or spin–orbit coupling", "program": "dft", "known_error": "In our tests HSE06 left no gap in two magnets that are measured to have one of about 1 eV or more."}, "notes": ["The calculation keeps the crystal's symmetry, so it could miss a gap that needs orbitals or charges to order, or atoms to pair.", "Spin–orbit coupling, which is left out, can open a gap in a partly filled 4d or 5d shell.", "The remaining notes are on the crystal's structure and ground state.", "r²SCAN+rVV10 can give a metal moments that are too large, or that the real one lacks, and can choose the wrong order."], "values": {"band_gap_eV": 0.0}, "structure": {"cell": {"a": 7.696, "c": 18.734}, "sites": [["Mn", "9d", 0.5, 0, 0.5], ["Ir", "3b", 0, 0, 0.5], ["Te", "6c", 0, 0, 0.2482], ["Te", "18h", 0.164, 0.836, 0.5809]], "relaxed_in": "r²SCAN+rVV10", "starting_structure": "a calculated one from the Alexandria database"}, "ground_state": {"method": "r²SCAN+rVV10", "program": "dft", "energy_above_hull_meV_per_atom": 44, "band_gap_eV": 0.0, "band_gap_with_spin_orbit_eV": 0.0, "magnetic_order": "ferromagnetic"}, "notes_on_the_results": {"notes": ["Neither spin has a gap at the Fermi level in HSE06."]}, "run_times": {"this_property": ["HSE06 single point with band energies (12 atoms, 4×4×4 k-mesh, bands at 6 k-points, spin-polarised): 1.9 min on 16 vCPUs (AMD EPYC).", "HSE06 single point with band energies (12 atoms, 4×4×4 k-mesh, bands at 6 k-points, spin-polarised): 80 s on 32 vCPUs (AMD EPYC).", "PBEsol+U single point, 2 runs (12 atoms, 2×2×2 k-mesh, spin-polarised): 7 to 8 s each on 4 vCPUs (AMD EPYC).", "PBEsol+U search for the lowest filling of the orbitals (12 atoms, 2×2×2 k-mesh, spin-polarised, light settings): 7 s on 4 vCPUs (AMD EPYC).", "Together these used 74 vCPU-minutes."]}}